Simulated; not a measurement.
{"formula": "Y2Zr3Ga4", "space_group": "P2_1/c", "property": "relaxed structure and formation energy", "method": {"name": "r²SCAN", "program": "dft", "known_error": "On alloys and other crystals with few anions or none in our tests, it missed measured formation enthalpies by 0.05 eV per atom and volumes by 1.5% on average. Its competing phases and elements may have used any of our builds. Put on one zero, their energies agreed within 0.13 meV per atom in nine of ten, but about one magnetic run in fifty ended in another state."}, "notes": ["A learned potential took the relaxation's first steps, and DFT finished it. No distortion of lower symmetry was looked for, except any that an order of spins or orbitals brings, so the crystal may be unstable against one.", "The hull is built from a list of measured and predicted phases of these elements, in the same method. Most of those were relaxed by a learned potential and then loosely by DFT, which in a few left the potential's cell as it was.", "In our tests the cohesive energies of 22 transition metals missed by 0.4 eV per atom on average, and a compound carries its elements' errors in proportion.", "The states at the Fermi level are averaged over about 0.1 eV.", "A label such as Zr1 counts that element's sites, in the structure's order.", "The formation energy is relative to hcp Y (ferromagnetic in r²SCAN, unlike the real metal; the moments lower that metal by about 40 meV per Y atom), ω-Zr (lower in r²SCAN than its usual form) and α-Ga.", "Our list of phases has no other structure of this formula, so none was compared.", "r²SCAN can give a metal moments that are too large, or that the real one lacks, and can choose the wrong order."], "structure": {"cell": {"a": 7.515, "b": 7.54, "c": 7.25, "beta": 107.69}, "sites": [["Y", "4e", 0.3085, 0.1736, 0.4288], ["Zr", "2a", 0, 0, 0], ["Zr", "4e", 0.2504, 0.6808, 0.2514], ["Ga", "4e", 0.006, 0.1212, 0.627], ["Ga", "4e", 0.4209, 0.5352, 0.6334]], "relaxed_in": "r²SCAN", "before_relaxation": {"source": "a calculated one from the Alexandria database", "space_group": "P2_1/c", "cell": {"a": 7.539, "b": 7.56, "c": 7.265, "beta": 107.85}, "sites": [["Y", "4e", 0.3086, 0.1729, 0.4295], ["Zr", "2a", 0, 0, 0], ["Zr", "4e", 0.2513, 0.6799, 0.252], ["Ga", "4e", 0.0064, 0.1234, 0.6292], ["Ga", "4e", 0.4196, 0.5363, 0.6356]]}}, "values": {"formation_energy_eV_per_atom": -0.678, "energy_above_hull_meV_per_atom": 6, "cohesive_energy_eV_per_atom": 4.75, "band_gap_eV": 0.0, "states_at_fermi_level_per_eV_per_atom": 0.55, "unenhanced_sommerfeld_coefficient_mJ_per_K2_per_mol_of_atoms": 1.29, "density_g_per_cm3": 6.2, "volume_Å3_per_atom": 21.74, "magnetic_order": "ferromagnetic", "kind_of_order_is_decided_in_this_method": true, "net_moment_μB_per_formula_unit": 2.21, "dimensions_of_bonding": 3, "is_polar": false, "nearest_neighbours_Å": {"Ga–Ga": 2.58, "Zr–Ga": 2.76, "Y–Ga": 2.98}, "neighbours": {"Y": "7 Ga at 2.98 to 3.37 Å, 4 Zr at 3.52 to 3.66 Å and 3 Y (1 at 3.79 and 2 at 3.80 Å)", "Zr1": "6 Ga (2 at 2.87, 2 at 3.00 and 2 at 3.03 Å), 4 Zr (2 at 3.25 and 2 at 3.27 Å) and 4 Y (2 at 3.52 and 2 at 3.53 Å)", "Zr2": "6 Ga at 2.76 to 2.89 Å, 4 Zr (1 at 3.25, 1 at 3.27 and 2 at 3.77 Å) and 2 Y at 3.59 and 3.66 Å", "Ga1": "1 Ga at 2.58 Å, 5 Zr at 2.78 to 3.00 Å and 3 Y (1 at 3.05, 1 at 3.06 and 1 at 3.18 Å)", "Ga2": "1 Ga at 2.61 Å, 4 Zr at 2.76 to 3.03 Å and 4 Y at 2.98 to 3.37 Å"}, "lowest_mixture_of_other_formulas": [{"formula": "Zr3Ga2", "space_group": "P4/mbm", "share_of_atoms": 0.556, "formation_energy_eV_per_atom": -0.619, "structure_is_from": "the Materials Project"}, {"formula": "YGa", "space_group": "Cmcm", "share_of_atoms": 0.444, "formation_energy_eV_per_atom": -0.764, "structure_is_from": "the Materials Project"}], "energy_above_that_mixture_meV_per_atom": 6}, "notes_on_the_results": {"notes": ["The relaxed crystal is itself among the listed phases, one from Alexandria."]}, "run_times": {"relaxation_and_ground_state": ["The learned potential PET-MAD, first guess at the structure, which DFT may not use (18 atoms): 11 s on 4 vCPUs (Intel Xeon).", "r²SCAN single point (18 atoms, 24 k-points, spin-polarised): 25 s on 4 vCPUs (AMD EPYC).", "r²SCAN single point, 18 runs: from 10 s (18 atoms, 90 k-points, light settings) to 1.8 min (36 atoms, 120 k-points, spin-polarised) on 16 vCPUs, summing to 13 min.", "r²SCAN relaxation, 2 runs (spin-polarised, 5 steps): 54 s (18 atoms, 5×5×5 k-mesh) and 2.0 min (36 atoms, 120 k-points) on 16 vCPUs (AMD EPYC).", "r²SCAN single point with band energies (18 atoms, 240 k-points, bands at 201 k-points, spin-polarised): 88 s on 16 vCPUs (AMD EPYC).", "Together these used 4.6 vCPU-hours."]}}